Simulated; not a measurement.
{"step": "SiH3CH3* → SiH2CH3* + H*", "covered_by": "(Cp)*, 7 in the cell, or 3.9 a nm²", "abbreviations": {"Cp": "cyclopentadienyl, C5H5"}, "face": "C54-TiSi₂(111)", "about": "Part of a network of reactions for the thermal atomic layer deposition of TiSi2 on itself. The slab was cut from the crystal at rev-vdW-DF2's lattice (a = 4.805, b = 8.267, c = 8.541 Å), and is 6.9 Å thick, with its lowest 42% of atoms held and Si outermost. In rev-vdW-DF2 it had the lowest surface energy of 26 endings of 9 low-index faces that aren't polar, each in its smallest cell, at chemical potentials midway between those of the film's equilibria with its two neighbouring solids. In rev-vdW-DF2's tests of this slab with Cl, CO and an adatom, a finer k-mesh than the energies' moved an energy of adsorption by up to 0.01 eV (1.1%), a wider cell (where the site was the same) by 0.006 eV (0.5%), and more held layers by 0.04 eV (3.5%), where the percentages are of those energies' mean size. The film is taken to be this form of the crystal, though it may grow in another, or be amorphous.", "method": "Plane-wave PAW DFT in our DFT code. rev-vdW-DF2 made the structures and vibrations, from starts that learned potentials proposed, and r²SCAN+rVV10, optB88-vdW and RPBE are single points on those structures. optB88-vdW is close kin to rev-vdW-DF2, so their agreement shows little. RPBE has no dispersion, so it binds large fragments too weakly, to the slab and to each other. A star marks what is adsorbed. Energies are electronic, with no zero-point energy unless they say so. PET-MAD ran with D3 dispersion. The slab is Ti32Si64, with its lowest 40 atoms held, in a cell of 1.82 nm² by 25 Å, with a dipole correction. Its k-mesh is 2×2 shifted for structures and 2×2 shifted for energies, which are extrapolated from a Gaussian smearing of 0.2 eV. Each energy had a search for lower electronic states. rev-vdW-DF2's also tested for a magnet, and the other methods have spin only where it found one. In a bond or a structure the slab's atoms are marked (s) and the layer's (l), and z is from the slab's highest atom under the layer alone. Atoms count as bonded within 1.22 times the sum of their covalent radii plus 0.1 Å, and hollows of different stacking aren't told apart. Wavenumbers are with the slab held still, so by the reduced mass the stretch of a bond to one of its atoms is too low, by up to about half where that atom is much the lighter. The layer is held still too, so the stretch of a heavy atom's bond to one of its light atoms can be several times too low. The layer's copies are spectators, and whatever the equation names is added to them. Every structure has that same count, which stay whole on the slab but are arranged anew, and its energy is taken against the layer alone, as its own search arranged it, which needn't be the lowest way. What is added can squeeze the spectators into the rest of a small cell, which can cost more than on a wide face at this coverage. Only a metal atom that is added, bare or in a complex, may bond to spectators, and not if one of its ligands is their like. Any other bond to one counts as another species, and so as another step. Whether such a layer would form, or last at a process's temperature, isn't tested here. Each reactant and product is at its lowest found, in a cell of its own with the whole layer. But SiH3CH3* was sought by landing the free molecule, so a lower form may lie behind a barrier. A path may pass through such a form, and the values still count from the given one.", "the_layer_alone_in_rev-vdW-DF2": {"copies_by_their_bonds": {"C to 1 Si": 6, "C to 1 Si and 1 Ti; H to 1 Ti": 1}}, "search": "The learned potential PET-MAD began 18 scans and 40 guesses with the bonds half made, tried tops in 64 further arrangements of the spectators, and refined the lowest. DFT tried 3 of its lowest paths, and a lower one may exist. Moves between sites, of the spectators too, are taken to be faster than the step.", "known_errors": ["Against 15 barriers of small molecules on Ru, Rh, Ir and NiAl, derived from measurements (three are those of functionals that match molecular beams, one of them RPBE), the mean absolute error was 0.41 eV (46% of the mean size) in rev-vdW-DF2, 0.50 (55%) in r²SCAN+rVV10, 0.35 (39%) in optB88-vdW and 0.16 (18%) in RPBE. On average rev-vdW-DF2 put the 7 from the gas 0.56 eV (77%) too low, the 5 splittings on the surface 0.29 eV (31%) too low and the 3 recombinations 0.28 eV (22%) too high. In rev-vdW-DF2, 29 differences between them of over 0.2 eV (0.87 on average) were 58% off, and 86% had the right sign. So rev-vdW-DF2 missed our pass mark (0.2 eV and 25%, with differences under 50% off and 85% right in sign). RPBE met it. Trends between faces are barely tested. No measured case had a halogen, a precursor or a large ligand, or was on Mo or a silicide.", "That check is of clean faces. Among spectators only two values were checked, water's binding among O on Ru and CO's barrier to burning among O on Rh (with 0.44 of a layer, against the measured 0.5), and the mean absolute error was 0.18 eV (20% of the mean size) in rev-vdW-DF2, 0.33 (37%) in r²SCAN+rVV10, 0.18 (21%) in optB88-vdW and 0.27 (30%) in RPBE. These are too few for a pass.", "A lower arrangement may exist. A fragment that is no step's reactant has seldom had such a start.", "Of 161 random states and tops on covered faces, a search twice as long from another seed found one lower by over 0.1 eV for 29 (18%), by 1.12 eV at most, and only a higher one for 25. It found one for 1 of the 2 that had none.", "In 14 random cases with no spin in the narrower cells, VASP's r²SCAN+rVV10 gave the saddles' heights over their two ends within 0.008 eV of this program's on average (1.0% of their mean size), and 0.04 eV at worst."], "outcome": "The top is a saddle that was converged on DFT's forces, with a negative curvature along its mode. DFT relaxations from its two sides gave the structures before and after it. Those could stop at 0.05 eV/Å, so either may be a shelf and no true minimum.", "top_above_the_reactants_eV": {"covered": {"rev-vdW-DF2": 0.84, "r²SCAN+rVV10": 0.68, "optB88-vdW": 1.05, "RPBE": 1.81, "range": "1.13 eV, 103% of their mean size (0.37 eV without RPBE)"}}, "top_above_the_free_molecule_eV": {"covered": {"rev-vdW-DF2": 0.52, "r²SCAN+rVV10": 0.36, "optB88-vdW": 0.62, "RPBE": 1.97, "range": "1.61 eV, 186% of their mean size (0.26 eV without RPBE)", "signs": "agree"}}, "top_above_the_products_eV": {"covered": {"rev-vdW-DF2": 0.95, "r²SCAN+rVV10": 0.93, "optB88-vdW": 1.09, "RPBE": 1.47, "range": "0.54 eV, 49% of their mean size (0.16 eV without RPBE)"}}, "reaction_energy_eV": {"covered": {"rev-vdW-DF2": -0.11, "r²SCAN+rVV10": -0.25, "optB88-vdW": -0.03, "RPBE": 0.33, "range": "0.58 eV, 322% of their mean size (0.22 eV without RPBE)", "signs": "differ, but only by RPBE's"}, "clean": {"rev-vdW-DF2": -0.37, "r²SCAN+rVV10": -0.41, "optB88-vdW": -0.31, "RPBE": -0.3}}, "rates": {"about": "By transition-state theory, at kT/h over the highest in free energy of the top and the two sides, with no tunnelling, diffusion or count of equivalent paths. Where two fragments meet, a constant is per site, and is to be multiplied by both coverages. The adsorbate's atoms vibrate harmonically on a rigid slab, with imaginary modes and those under 50 cm⁻¹ raised to that, which understates the entropy of what is loosely bound. They leave out the layer's own vibrations and the entropy of its arrangements.", "°C": [200, 300, 400], "forward": {"rev-vdW-DF2_zero_point_change_to_the_top_eV": -0.03, "rev-vdW-DF2_prefactor_over_the_top_at_300_°C_per_s": "3.5e+10", "log10_rate_constant_per_s": {"rev-vdW-DF2": [2.0, 3.4, 4.5], "r²SCAN+rVV10": [3.7, 4.9, 5.7], "optB88-vdW": [-0.3, 1.6, 2.9], "RPBE": [-8.3, -5.0, -2.7], "range": [12.0, 9.9, 8.4], "range_without_RPBE": [4.0, 3.3, 2.8]}}, "backward": {"rev-vdW-DF2_zero_point_change_to_the_top_eV": -0.02, "rev-vdW-DF2_prefactor_over_the_top_at_300_°C_per_s": "3.0e+12", "log10_rate_constant_per_s": {"rev-vdW-DF2": [2.5, 4.3, 5.5], "r²SCAN+rVV10": [2.7, 4.4, 5.7], "optB88-vdW": [1.0, 3.1, 4.5], "RPBE": [-3.1, -0.3, 1.6], "range": [5.8, 4.7, 4.1], "range_without_RPBE": [1.7, 1.3, 1.2]}}, "from_the_gas": {"about": "Of an ideal gas that is trapped at every collision, and then either leaves or takes this step, on 15 sites a nm². It assumes a free way to where the path begins, which may be a ready hole in the layer, so the real chance may be orders of magnitude lower.", "collisions_per_site_and_s_at_10_Pa": [12000.0, 11000.0, 10000.0], "log10_chance_per_collision_if_the_way_in_is_free": {"rev-vdW-DF2": [-10.2, -9.1, -8.3], "r²SCAN+rVV10": [-8.5, -7.7, -7.1], "optB88-vdW": [-11.3, -10.0, -9.1], "RPBE": [-25.6, -21.9, -19.2], "range": [17.1, 14.2, 12.1], "range_without_RPBE": [2.8, 2.3, 2.0]}}}, "in_rev-vdW-DF2": {"apart": {"SiH3CH3*": "it lies clear of the slab", "SiH2CH3*": "Si to 1 Si and 1 Ti; H to 1 Ti", "H*": "H to 1 Si and 1 Ti"}, "along_the_path": {"before": {"eV_against_the_top_on_the_structures_mesh": -0.14, "parting_Si5–H8_Å": 1.73, "bonded": "Si to 1 Si and 1 Ti; H to 1 Ti"}, "top": {"eV_against_the_top_on_the_structures_mesh": 0.0, "parting_Si5–H8_Å": 2.44, "bonded": "Si to 1 Si; H to 1 Si and 1 Ti"}, "after": {"eV_against_the_top_on_the_structures_mesh": -0.49, "parting_Si5–H8_Å": 3.21, "bonded": "Si to 1 Si; H to 1 Si and 1 Ti"}}, "at_the_top": {"bonds_to_the_slab_Å": {"Si5–Si(s)": [2.47], "H8–Si(s)": [1.75], "H8–Ti(s)": [1.8]}, "own_bonds_Å": {"C1–H2": 1.1, "C1–H3": 1.1, "C1–H4": 1.1, "C1–Si5": 1.89, "Si5–H6": 1.49, "Si5–H7": 1.51}, "bader_charge_e": -0.48, "bader_charges_e": {"C1": -0.7, "H2": 0.03, "H3": 0.01, "H4": 0.02, "Si5": 1.97, "H6": -0.65, "H7": -0.64, "H8": -0.53}, "work_function_eV": {"the_layer_alone": 4.3, "with_it": 4.05}, "wavenumbers_cm-1": "50i 89 152 195 208 288 362 416 647 675 687 812 825 870 930 1224 1407 1419 1486 2028 2138 2956 3035 3048", "to_the_nearest_spectators_Å": ["H3–H(l) 2.05", "H6–H(l) 2.55", "H3–H(l) 2.70"], "structure_Å": "C1 0.00 0.00 2.66; H2 -0.79 0.43 3.28; H3 0.36 0.78 1.97; H4 0.83 -0.31 3.32; Si5 -0.66 -1.55 1.79; H6 0.18 -2.74 2.13; H7 -1.96 -1.81 2.52; H8 1.31 -1.53 0.35; Si(s) -1.92 -1.82 -0.32; Ti(s) 0.42 -1.32 -1.20; Si(s) 2.53 -0.37 -0.17; H(l) 2.40 0.68 2.10; H(l) 1.31 -4.90 2.86; H(l) 1.03 3.24 2.84"}}, "notes": ["SiH3CH3* is bound differently on the clean face (Si to 1 Ti; H to 1 Ti), so the two faces' values are of unlike states.", "Some of the clean face's values are from a cell of another width.", "The clean face's top is no saddle.", "In RPBE the reactant lies above the free molecule at this structure, so barriers and rates from that state mean little there."], "run_times": ["a search for a fragment's layers with the learned potential PET-MAD (216 atoms): 9,488 s on 16 vCPUs (AMD EPYC).", "anneals by molecular dynamics, and relaxations with a learned potential, and not DFT (166 atoms): 108 s on one shared H100.", "relaxations with a learned potential, and not DFT (166 atoms): 3 s on one shared H100.", "rev-vdW-DF2 relaxation of a slab in our DFT code, 4 runs (166 atoms): 396 to 634 s each on 16 vCPUs (AMD EPYC).", "rev-vdW-DF2 single point on a slab in our DFT code, with a search for lower electronic states, 3 runs (166 to 174 atoms): 70 to 288 s each on 16 vCPUs (AMD EPYC).", "a search for a fragment's poses with the learned potential PET-MAD (104 atoms): 264 s on 16 vCPUs (AMD EPYC).", "a search for a step's saddles with the learned potential PET-MAD, 2 runs (104 to 174 atoms): 1,356 to 6,157 s each on 16 vCPUs (Intel Xeon).", "a search for a fragment's poses among spectators with the learned potential PET-MAD (174 atoms): 1,653 s on 16 vCPUs (AMD EPYC).", "rev-vdW-DF2 search for a saddle and its ends in our DFT code, with the learned potential PET-MAD choosing the steps (174 atoms): 1,763 s on 16 vCPUs (Intel Xeon).", "r²SCAN+rVV10 single point on a slab in our DFT code, with a search for lower electronic states, 2 runs (166 to 174 atoms): 147 to 410 s each on 16 vCPUs (AMD EPYC, Intel Xeon).", "optB88-vdW single point on a slab in our DFT code, with a search for lower electronic states, 2 runs (166 to 174 atoms): 44 to 62 s each on 16 vCPUs (AMD EPYC, Intel Xeon).", "RPBE single point on a slab in our DFT code, with a search for lower electronic states, 2 runs (166 to 174 atoms): 36 to 40 s each on 16 vCPUs (AMD EPYC, Intel Xeon).", "rev-vdW-DF2 force constants of an adsorbate by finite differences in our DFT code, 2 runs (174 atoms): 1,160 to 1,174 s each on 16 vCPUs (Intel Xeon)."]}